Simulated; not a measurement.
{"formula": "AgIrO4", "space_group": "P-1", "property": "magnetic ground state among collinear orders", "method": {"name": "r²SCAN", "program": "The DFT code, and the DFT code for spin–orbit coupling, in r²SCAN's locally collinear form", "known_error": "On oxides and halides that come out as metals without a U in our tests, it told rightly whether a magnet has a net moment or is an antiferromagnet in 25 of 44, and gave moments to 32 of 38 that have no magnetic order. Its competing phases and elements may have used any of our builds. Put on one zero, their energies agreed within 0.13 meV per atom in nine of ten, but about one magnetic run in fifty ended in another state."}, "notes": ["The moments are spins alone, and a site's is that within a sphere whose radius is about 0.4 of its atom's shortest bond.", "A label such as O1 counts that element's sites, in the structure's order.", "The values with spin–orbit coupling rest on a further run, with no atom moved and the spins started along c. All the others leave it out.", "Without a U, r²SCAN can turn an insulating oxide or halide with moments into a metal.", "r²SCAN can give a metal moments that are too large, or that the real one lacks, and can choose the wrong order."], "caution": "Some of these results are doubtful; see the notes after them.", "structure": {"cell": {"a": 5.126, "b": 5.299, "c": 6.245, "alpha": 67.43, "beta": 74.26, "gamma": 86.25}, "sites": [["Ag", "2i", 0.1548, 0.3569, 0.3083], ["Ir", "2i", 0.2901, 0.0808, 0.8493], ["O", "2i", 0.0153, 0.1464, 0.1131], ["O", "2i", 0.2173, 0.4013, 0.6301], ["O", "2i", 0.4151, 0.7649, 0.0827], ["O", "2i", 0.439, 0.9895, 0.4154]], "relaxed_in": "r²SCAN", "starting_structure": "a calculated one from the Alexandria database"}, "values": {"magnetic_order": "antiferromagnetic", "kind_of_order_is_decided_in_this_method": false, "net_moment_μB_per_formula_unit": 0.0, "site_moments_μB": {"Ir": [0.3, -0.3], "O1": [0.05, -0.05], "O2": [0.24, -0.24], "O3": [0.08, -0.08], "O4": [0.06, -0.06]}, "with_spin_orbit": {"sizes_of_spin_moments_μB": {"Ir": 0.22, "O": {"from": 0.04, "to": 0.18}}}, "without_it_on_the_same_k_points": {"sizes_of_spin_moments_μB": {"Ir": 0.3, "O": {"from": 0.05, "to": 0.24}}}, "list_of_orders": [{"order": "the ground state's order (spins opposed in all of the Ir–Ir pairs at 3.03 Å, none at 3.10 Å, none at 4.69 Å and none at 4.96 Å)", "energy_meV_per_magnetic_atom": -1.5}, {"order": "spins opposed in all of the Ir–Ir pairs at 3.03 Å, none at 3.10 Å, none at 4.69 Å and all at 4.96 Å", "energy_meV_per_magnetic_atom": -0.7}, {"order": "parallel spins", "energy_meV_per_magnetic_atom": 0}, {"order": "spins opposed in none of the Ir–Ir pairs at 3.03 Å, none at 3.10 Å, half at 4.69 Å and half at 4.96 Å", "energy_meV_per_magnetic_atom": 4.9}]}, "ground_state": {"method": "r²SCAN", "program": "The DFT code, and the DFT code for spin–orbit coupling, in r²SCAN's locally collinear form", "energy_above_hull_meV_per_atom": 93}, "notes_on_the_results": {"notes": ["The run with the coupling was started afresh, and also from larger moments. The starts ended within 0.1 meV per atom of each other, and the first is given. The spins' common axis was held where it started, and another may be lower in energy.", "With spin–orbit coupling, Ir's spin density can point many ways within each atom, and r²SCAN has no unique form for that. The run with it takes the locally collinear form, which follows the spin's direction at each point. The gap and Ir's spin can depend strongly on that choice, and on the code. The projected form, which is the DFT code's default and takes only the spin along one axis, tends to give narrower gaps, and the multicollinear form wider ones. None is known to be the most accurate.", "The integral of the spin density's size, whatever its direction, is 0.79 μB per formula unit with the coupling and 1.07 without it.", "By their coarse meshes of k-points, the list's energies can be several meV off.", "The magnetic order is undecided, since the lowest states are too close to rank with confidence. One of them has a net moment of 1.0 μB per formula unit, and the values are for another. Spins are opposed in all of the Ir–Ir pairs at 3.03 Å and in none at 3.10 Å. The spins form alternating (1 0 −2) layers, 2.2 Å apart.", "This is the lowest state found from ten collinear starts. The list's distances and energies, per Ir, are from rougher runs with fewer k-points, on the structure relaxed from parallel spins. With the two compared states relaxed and with the full k-points, this state lies 3.5 meV per Ir below parallel spins. The list leaves out further states, from +12.8 up."]}}